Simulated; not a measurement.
{"formula": "PbCuAsS3", "space_group": "Pmn2_1", "property": "relaxed structure and ground state", "method": {"name": "vdW-DF3-opt2", "program": "VASP 6.6.1", "in_general": "The crystal is relaxed with density functional theory in VASP, a plane-wave PAW code, using vdW-DF3-opt2, a nonlocal van der Waals functional, with spin. DFT starts from a learned potential's guess (PET-MAD or PET-OMat) where that lies near the starting structure, and from the starting structure too where the guess goes far. A few collinear magnetic orders are tried wherever a moment survives, and the relaxation keeps the starting symmetry unless such an order lowers it. All this is at 0 K, for perfectly ordered crystals, without zero-point energy, spin–orbit coupling or a Hubbard U. VASP gives the energies, forces and stresses, and our own optimiser moves the atoms and the cell, with the stress corrected for the finite cutoff.", "caveats": ["Spin–orbit coupling, which is left out, may narrow or close this gap. In our tests on 186 insulators with lead, pooled over methods from PBE and r²SCAN to hybrids and G₀W₀, it took 0.3 eV off the gap in the median, and up to 1.4."]}, "structure": {"cell": {"a": 7.657, "b": 8.055, "c": 8.721}, "sites": [["Pb", "2a", 0, 0.0592, 0], ["Pb", "2a", 0, 0.4197, 0.3053], ["Cu", "4b", 0.2405, 0.2231, 0.7394], ["As", "2a", 0, 0.003, 0.47], ["As", "2a", 0, 0.5652, 0.8833], ["S", "2a", 0, 0.2533, 0.5925], ["S", "2a", 0, 0.7222, 0.1064], ["S", "4b", 0.225, 0.0598, 0.3021], ["S", "4b", 0.2297, 0.3942, 0.953]], "relaxed_in": "vdW-DF3-opt2", "starting_structure": "a measured one from the Crystallography Open Database", "before_relaxation": {"space_group": "Pmn2_1", "cell": {"a": 7.634, "b": 8.076, "c": 8.737}, "sites": [["Pb", "2a", 0, 0.0537, 0], ["Pb", "2a", 0, 0.421, 0.3134], ["Cu", "4b", 0.2411, 0.2257, 0.7348], ["As", "2a", 0, 0.0041, 0.4646], ["As", "2a", 0, 0.5632, 0.8809], ["S", "2a", 0, 0.2515, 0.5863], ["S", "2a", 0, 0.722, 0.0997], ["S", "4b", 0.2247, 0.0587, 0.3013], ["S", "4b", 0.2294, 0.3958, 0.9507]]}}, "values": {"volume_Å3_per_atom": 22.41, "density_g_per_cm3": 5.46, "formation_energy_eV_per_atom": -0.352, "band_gap_eV": 0.74, "least_direct_gap_eV": 0.74, "magnetic_order": "none"}, "measured": ["Measured at an unlisted temperature: a = 7.634 Å, b = 8.076 Å and c = 8.737 Å (Edenharter et al., Zeitschrift für Kristallographie 131, 397, 1970; COD 9008199). The relaxed volume is 0.1% smaller. In the measured cell, the relaxed fractional coordinates put every atom within 0.10 Å of its measured place."], "notes_on_the_results": {"notes": ["Relaxed PbCuAsS₃: space group Pmn2_1, 24 atoms in the primitive cell, 22.41 Å³ per atom, 5.46 g/cm³", "Neighbours: Pb1 has 7 S at 2.87 to 3.25 Å and 2 Cu at 3.21 Å [1 more S at 3.88 Å]. Pb2 has 6 S (4 at 2.84 to 2.99 and 2 at 3.37 Å) [2 more S at 3.55 Å]. Cu has 4 S at 2.26 to 2.36 Å and 1 Pb at 3.21 Å [CuS₄ tetrahedron, angles 102 to 113°]. As1 and As2 have 3 S at 2.28 to 2.32 Å [AsS₃ trigonal pyramid]. S1 has 2 Cu at 2.26 Å, 1 As at 2.28 Å and 1 Pb at 2.84 Å. S2 has 1 As at 2.32 Å, 2 Cu at 2.34 Å and 2 Pb at 2.87 and 2.99 Å. S3 has 1 As at 2.31 Å, 1 Cu at 2.36 Å (As–S–Cu 92°) and 3 Pb (1 at 2.89, 1 at 3.15 and 1 at 3.37 Å). S4 has 1 As at 2.32 Å, 1 Cu at 2.32 Å (As–S–Cu 100°) and 2 Pb at 2.86 and 3.25 Å. The shortest Pb–As distance is 3.65 Å, Cu–Cu 3.68 Å and Pb–Pb 3.94 Å.", "Formation energy: −0.352 eV per atom, from fcc Pb (space group Fm-3m), fcc Cu (space group Fm-3m), grey As (space group R-3m) and orthorhombic S₈ (space group Fddd).", "Magnetism: no moments survive from a start with parallel spins.", "Band gap (vdW-DF3-opt2): 0.74 eV, direct, at Γ. Spin–orbit coupling, which is left out, may narrow or close this gap. In our tests on 186 insulators with lead, pooled over methods from PBE and r²SCAN to hybrids and G₀W₀, it took 0.3 eV off the gap in the median, and up to 1.4."]}, "run_times": {"this_calculation": ["The learned potential PET-MAD, first guess at the structure, which DFT may not use (24 atoms): 19 s on 4 vCPUs (AMD EPYC).", "VASP, vdW-DF3-opt2 single point, 3 runs (24 atoms): from 2.5 min (8 k-points, spin-polarised, light settings) to 4.7 min (64 k-points) on 32 vCPUs, summing to 10 min.", "The learned potential PET-OMat, finite-difference Hessian to precondition DFT's relaxation (24 atoms): 16 s on 4 vCPUs (Intel Xeon).", "VASP, vdW-DF3-opt2 relaxation (24 atoms, 3×3×3 k-mesh, 5 steps): 12 min on 32 vCPUs (AMD EPYC).", "VASP, vdW-DF3-opt2 single point with band energies (24 atoms, 36 k-points, bands at 79 k-points): 9.6 min on 32 vCPUs (Intel Xeon).", "Together these used 17 vCPU-hours."]}}